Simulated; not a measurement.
{"formula": "U3HfSb5", "space_group": "P6_3/mcm", "property": "electric field gradients and quadrupole couplings", "method": {"name": "r²SCAN+rVV10", "program": "dft", "known_error": "In our tests on 74 crystals, none a known magnet or with a U, 83 quadrupole couplings lay typically 10% from the measured ones, but small ones can be far off, and in four salts with nearly degenerate d orbitals Fe's Mössbauer splittings were mostly 1.6 to 3 times too large."}, "notes": ["The gradients are for atoms at rest. Vzz is the tensor's principal value of largest size. A coupling is the size of eQVzz/h, for the isotope's tabulated quadrupole moment Q (Stone, IAEA, INDC(NDS)-0833, 2021). A site's number counts its element's sites in the structure's order.", "Spin–orbit coupling is left out, which can move the gradients at and beside U, Hf and Sb. In our tests it moved some heavy elements' by next to nothing, and Bi's in Bi₂Se₃ by over half.", "The remaining notes are on the crystal's structure and ground state.", "A partly filled 5f shell has several states in r²SCAN, and a calculation can end in one that is up to 0.1 eV per atom above the lowest, with another gap and another ranking of the magnetic orders. In our tests, r²SCAN's volumes for metals with moments on uranium ran from 4% too small to 7% too large.", "DFT can miss strong correlation in the 5f bands of uranium, so the real states at the Fermi level may be quite different.", "r²SCAN+rVV10 can give a metal moments that are too large, or that the real one lacks, and can choose the wrong order."], "caution": "Some of these results are doubtful; see the notes after them.", "values": {"sites": {"U": {"Vzz_1e21_V_per_m2": null}, "Hf": {"Vzz_1e21_V_per_m2": -18.7, "asymmetry": 0.01, "isotope": "177Hf", "quadrupole_coupling_size_MHz": 1520, "highest_NQR_line_MHz": 326}, "Sb1": {"Vzz_1e21_V_per_m2": 27.1, "asymmetry": 0.03, "Vzz_axis": "along c (towards a neighbouring Sb)", "isotope": "121Sb", "quadrupole_coupling_size_MHz": 355, "highest_NQR_line_MHz": 107}, "Sb2": {"Vzz_1e21_V_per_m2": -4.63, "asymmetry": 0.24, "Vzz_axis": "at right angles to c (towards a neighbouring U)", "isotope": "121Sb", "quadrupole_coupling_size_MHz": 60.7, "highest_NQR_line_MHz": 18.0}}}, "structure": {"cell": {"a": 9.317, "c": 6.193}, "sites": [["U", "6g", 0.3871, 0, 0.25], ["Hf", "2b", 0, 0, 0], ["Sb", "4d", "1/3", "2/3", 0], ["Sb", "6g", 0.7331, 0, 0.25]], "relaxed_in": "r²SCAN+rVV10", "starting_structure": "a calculated one from the Materials Project"}, "ground_state": {"method": "r²SCAN+rVV10", "program": "dft", "energy_above_hull_meV_per_atom": 0, "magnetic_order": "antiferromagnetic", "kind_of_order_is_decided_in_this_method": false}, "notes_on_the_results": {"notes": ["In 10²¹ V/m², Vzz comes out as −7.99 (asymmetry 0.17) at U. That isn't given as a value, since the f shell may be partly filled, and this calculation can't be relied on for which of its orbitals are filled.", "By Löwdin's projections, Sb1's p orbital along the axis of Vzz holds 0.97 electrons, and the two across it 1.21 each on average; Sb2's p orbital along the axis of Vzz holds 1.21 electrons, and the two across it 1.16 each on average. These counts move charge from anions to cations, so they compare only between sites with like neighbours, and to about 0.03 electron. In our tests such counts followed large changes of a gradient, but not always those of about 10%.", "At Hf, a coarser mesh of k-points may change the gradient by up to a quarter, or by 0.04 × 10²¹ V/m² where it is small.", "The gradients are those of the magnetic state, whose order, uneven filling of the orbitals or slight distortion can give a site a gradient or an asymmetry that the structure's symmetry forbids. Where it makes a site's atoms differ, the largest is given. Vzz runs from −4.63 to −3.58 at Sb2 and from −7.99 to −7.41 at U. An NQR line leaves out the hyperfine field of that order, which would split it.", "The remaining notes are on the crystal's structure and ground state.", "The ground state's moments on uranium are the spins alone, without the orbital moments that spin–orbit coupling brings. The real moments on uranium, and their order, may be quite different, and in many such metals they vanish.", "The magnetic order is undecided, since the lowest states are too close to rank with confidence.", "In its magnetic order, a distortion shifts atoms by up to 0.01 Å, which is averaged out in the structure that is given."]}, "run_times": {"this_property": ["r²SCAN+rVV10 single point with electric field gradients, 2 runs (36 atoms, spin-polarised): 17 min (60 k-points) and 41 min (126 k-points) on 16 vCPUs (AMD EPYC).", "r²SCAN+rVV10 single point (36 atoms, 144 k-points, spin-polarised): 45 min on 16 vCPUs (AMD EPYC).", "Together these used 27 vCPU-hours."]}}